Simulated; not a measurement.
{"formula": "MgZnAl", "space_group": "Imma", "property": "Bader charges", "method": {"name": "r²SCAN, with Bader's analysis of the density", "program": "our DFT code", "known_error": "In our tests on over 100 crystals, our DFT code's and VASP's mean charges of an element differed by 0.01 e in the median, and by about 0.3 e at most, in perchlorates, where our DFT code's match a calculation with all the electrons."}, "notes": ["A Bader charge is not an oxidation state: in a salt it's usually smaller, and in an alloy it also counts how the atoms share the space.", "Our own script averages the atoms' charges, and gives any maximum of the density on a bond between two like atoms of a non-metal or metalloid to those atoms.", "Electrons between the atoms, as in an electride, count as an atom's unless the density has a maximum there."], "caution": "The crystal's structure or ground state is in some doubt; see the notes after the results.", "values": {"mean_charges_e": {"Mg": 1.55, "Zn": -1.22, "Al": -0.33}, "mean_basin_volumes_Å3": {"Mg": 6.8, "Zn": 23.3, "Al": 21.7}}, "structure": {"cell": {"a": 5.208, "b": 5.437, "c": 7.32}, "sites": [["Mg", "4e", 0, 0.25, 0.6228], ["Zn", "4c", 0.25, 0.25, 0.25], ["Al", "4a", 0, 0, 0]], "relaxed_in": "r²SCAN", "starting_structure": "a calculated one from the Alexandria database"}, "ground_state": {"method": "r²SCAN", "program": "our DFT code", "energy_above_hull_meV_per_atom": 31, "magnetic_order": "none"}, "notes_on_the_results": {"notes": ["The remaining notes are on the crystal's structure and ground state.", "Another structure of this formula, one built by analogy with a form of CaAuAl, in space group Pnma, lies 27 meV per atom below the crystal."]}, "run_times": {"this_property": ["Our DFT code, r²SCAN single point with Bader charges (6 atoms, 10×10×10 k-mesh): 30 s on 4 vCPUs (Intel Xeon)."]}}